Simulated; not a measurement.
{"series": "The resistance of grain boundaries in HfN (rock salt): symmetric tilt about [001]", "what_changes": "the tilt angle, which is 0° on (100). A member keeps its usual name, which may be another description of the same boundary.", "about": "These values are gathered from the members' own records, and the series may have further members that aren't given here. A pair of members is compared in the methods that have both. The methods disagree on it if two put it in opposite orders, each by more than any stated margin, and it's otherwise too close to tell if one is within that margin. Signs are counted likewise. A percentage is null where the mean size is within the margin. Agreement between methods doesn't show that they're right.", "quantities": [{"quantity": "the specific resistance at 300 K, in fΩ m²", "methods_and_checks": [{"for": ["Σ17 (410)[001] symmetric tilt boundary, at 28.1°", "Σ5 (210)[001] symmetric tilt boundary, at 53.1°", "Σ13 (320)[001] symmetric tilt boundary, at 67.4°"], "about": "Landauer transmission from plane-wave DFT, in r²SCAN, PBEsol, LAK (the meta-GGA of Lebeda, Aschebrock and Kümmel) and PBEsol+SOC (with spin–orbit coupling), across one flat, ordered boundary that r²SCAN relaxed from potentials' proposals. The resistance leaves out the perfect crystals' ballistic one. We found no usable measurement of the resistance of a boundary or fault in such a compound. On elemental metals' clean boundaries this method missed its lab check, as in earlier studies, since real polycrystals resisted up to several times as much."}, {"for": ["Σ5 (310)[001] symmetric tilt boundary, at 36.9°"], "about": "Landauer transmission from plane-wave DFT, in r²SCAN, PBEsol and LAK (the meta-GGA of Lebeda, Aschebrock and Kümmel), across one flat, ordered boundary that r²SCAN relaxed from potentials' proposals. The resistance leaves out the perfect crystals' ballistic one. We found no usable measurement of the resistance of a boundary or fault in such a compound. On elemental metals' clean boundaries this method missed its lab check, as in earlier studies, since real polycrystals resisted up to several times as much."}], "members": [{"member": "Σ17 (410)[001] symmetric tilt boundary, at 28.1°", "note": "In the transmission's longer slab r²SCAN leaves a force of 0.31 eV/Å on a relaxed atom.", "r²SCAN": 1.61, "PBEsol": 1.5, "LAK": 1.66, "PBEsol+SOC": 1.52}, {"member": "Σ5 (310)[001] symmetric tilt boundary, at 36.9°", "note": "Few or none of the search's random starts led straight to this form, so a lower one may well exist. In the transmission's longer slab r²SCAN leaves a force of 0.36 eV/Å on a relaxed atom.", "r²SCAN": 1.92, "PBEsol": 1.81, "LAK": 1.96}, {"member": "Σ5 (210)[001] symmetric tilt boundary, at 53.1°", "note": "In the transmission's longer slab r²SCAN leaves a force of 0.18 eV/Å on a relaxed atom.", "r²SCAN": 1.05, "PBEsol": 0.898, "LAK": 1.13, "PBEsol+SOC": 0.925}, {"member": "Σ13 (320)[001] symmetric tilt boundary, at 67.4°", "note": "In the transmission's longer slab r²SCAN leaves a force of 0.26 eV/Å on a relaxed atom.", "r²SCAN": 1.02, "PBEsol": 0.985, "LAK": 1.02, "PBEsol+SOC": 0.994}], "agreement": {"margin": 0.02, "all methods": {"on_each_member's_sign": {"agree": 4, "disagree": 0}, "on_each_pair's_order": {"agree": 5, "disagree": 1}}, "PBEsol against r²SCAN": {"on_each_member's_sign": {"agree": 4, "disagree": 0}, "on_each_pair's_order": {"agree": 5, "disagree": 1}, "mean_difference": -0.102, "mean_absolute_difference_as_percent_of_the_mean_size": 7.3, "mean_absolute_difference_in_changes_between_members_as_percent_of_their_mean_size": 10.8}, "LAK against r²SCAN": {"on_each_member's_sign": {"agree": 4, "disagree": 0}, "on_each_pair's_order": {"agree": 6, "disagree": 0}, "mean_difference": 0.0425, "mean_absolute_difference_as_percent_of_the_mean_size": 3.0, "mean_absolute_difference_in_changes_between_members_as_percent_of_their_mean_size": 7.7}, "PBEsol+SOC against r²SCAN": {"on_each_member's_sign": {"agree": 3, "disagree": 0}, "on_each_pair's_order": {"agree": 2, "disagree": 1}, "mean_difference": -0.0803, "mean_absolute_difference_as_percent_of_the_mean_size": 6.5, "mean_absolute_difference_in_changes_between_members_as_percent_of_their_mean_size": 16.8}}}]}